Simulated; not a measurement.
{"material": "amorphous La₀.₉Sc₀.₁O₁.₅ on GaN", "family": "amorphous insulators on GaN and silicon carbide", "design": {"channel": "GaN", "host": "La", "guest": "Sc", "share": 0.1, "nitrogen": 0}, "what": "one cell of amorphous La₀.₉Sc₀.₁O₁.₅", "formula": "La34Sc4O57", "method": "Quenched from the melt with the learned potential PET-MAD, which also gave the vibrations, and relaxed with its cell in r²SCAN (our DFT code). The gap with vibrations is from one snapshot, so its difference from the gap at rest is noisy. A gap is at Γ. It passes over one filled level for every 20 anions, and up to as many empty ones that are spread over fewer than ten atoms. The optical permittivity is from r²SCAN in VASP.", "check_against_measurements": {"summary": "Barriers for holes were compared with 18 photoemission values from three groups, mostly of simple oxides on GaN. A change of insulator within one group's values was 0.63 eV off, against 1.03 eV for predicting no change, but among the metal oxides alone it was hardly better than predicting no change. Barriers for electrons failed the same check (1.6 eV off, no better than no change), and oxynitrides, the interface's own dipole and the other properties are unchecked.", "properties": {"barrier for holes": {"bar": "missed, with an error in a change of 0.63 eV, where 0.5 was allowed and predicting no change gives 1.03", "least_change_taken_as_resolved": "0.65 eV"}}, "failed": {"barrier for electrons": "an error in a change of 1.63 eV, against a bar of 0.50 and 1.60 for predicting no change"}}, "known_limit": "Against 12 measured cases on GaN and SiC, ten of this method's conduction edges were within about 0.8 eV, as often high as low. MgO's was about 3 eV too low, and that of an oxide of Al and Ti 1.5 eV too high. So a change in the barrier for electrons between insulators was no better than predicting none.", "caveats": ["By our own rule, a cell is partly crystallised if its cations' strongest Bragg peak is over half a perfect crystal's. Glassy ones have 0.15 to 0.4 of it, and some lie between.", "The hybrid's gaps of these glasses can miss those of real films by about 2 eV either way. Silica's is 9.9 eV against a measured 8.9 (Afanas'ev and Stesmans, 2000), and MgO's barriers on GaN are 2.3 eV for holes and 0.1 for electrons, against a measured 1.2 and 2.8 (Supardan and colleagues, 2019)."], "quench_ps": 13.8, "partly_crystallised": false, "density_g_cm3": 5.941, "optical_permittivity_zz": 4.243, "gap_ev": {"r2scan": 3.51, "hse06": 4.499, "dielectric_dependent_pbe0": 5.119, "dielectric_dependent_pbe0_with_vibrations": 4.836}, "cations": {"La": {"anions_around": 6.353, "median_bond_angstrom": 2.449}, "Sc": {"anions_around": 5.5, "median_bond_angstrom": 2.08}}, "largest_force_left_ev_angstrom": 0.027, "structure_from_learned_potential": {"lattice_angstrom": [[11.693, 0.0, 0.0], [0.0, 11.693, 0.0], [0.0, 0.0, 11.693]], "sites_fractional": [["O", 0.9761, 0.1026, 0.1733], ["La", 0.9835, 0.6663, 0.9347], ["Sc", 0.9281, 0.7702, 0.5532], ["O", 0.8879, 0.1199, 0.419], ["La", 0.5648, 0.0455, 0.5727], ["La", 0.4031, 0.9028, 0.8106], ["O", 0.1821, 0.6493, 0.8481], ["O", 0.1982, 0.3213, 0.6929], ["O", 0.9833, 0.3988, 0.8471], ["O", 0.9771, 0.3631, 0.1603], ["La", 0.993, 0.2754, 0.6765], ["O", 0.3472, 0.5271, 0.6454], ["La", 0.8917, 0.5177, 0.495], ["O", 0.0578, 0.8521, 0.9813], ["La", 0.1035, 0.7156, 0.332], ["La", 0.6634, 0.714, 0.0237], ["La", 0.5487, 0.6156, 0.6015], ["O", 0.7762, 0.6829, 0.5954], ["La", 0.341, 0.1782, 0.338], ["O", 0.5843, 0.4205, 0.5941], ["La", 0.7254, 0.8073, 0.7438], ["La", 0.1746, 0.4598, 0.1661], ["O", 0.0325, 0.0835, 0.6468], ["O", 0.3044, 0.841, 0.2033], ["O", 0.8981, 0.8845, 0.6864], ["O", 0.0491, 0.6488, 0.5729], ["O", 0.0279, 0.3573, 0.5052], ["O", 0.8274, 0.7845, 0.9087], ["Sc", 0.6951, 0.2795, 0.6222], ["O", 0.3895, 0.3775, 0.8737], ["La", 0.2319, 0.7035, 0.6532], ["O", 0.8312, 0.5554, 0.9973], ["O", 0.5575, 0.773, 0.1974], ["O", 0.5877, 0.9577, 0.7513], ["O", 0.7968, 0.1467, 0.6717], ["O", 0.3122, 0.9656, 0.9772], ["O", 0.745, 0.5084, 0.3549], ["O", 0.5656, 0.2016, 0.7089], ["La", 0.485, 0.9609, 0.1033], ["La", 0.8779, 0.5406, 0.1974], ["La", 0.3094, 0.1889, 0.9603], ["La", 0.4411, 0.6011, 0.2104], ["O", 0.1989, 0.3217, 0.3153], ["O", 0.1736, 0.3342, 0.0078], ["O", 0.3812, 0.3227, 0.4707], ["La", 0.4064, 0.8503, 0.3736], ["O", 0.6328, 0.6193, 0.8078], ["La", 0.6836, 0.1043, 0.8743], ["La", 0.7173, 0.7735, 0.3413], ["O", 0.1195, 0.1134, 0.9487], ["O", 0.4604, 0.4027, 0.229], ["O", 0.5625, 0.5356, 0.0399], ["O", 0.9957, 0.9118, 0.4773], ["O", 0.2682, 0.5801, 0.3209], ["O", 0.879, 0.0659, 0.9266], ["La", 0.2402, 0.7588, 0.0278], ["La", 0.5675, 0.3295, 0.0691], ["O", 0.4295, 0.741, 0.7042], ["O", 0.808, 0.9425, 0.2679], ["O", 0.2362, 0.8072, 0.4712], ["La", 0.7711, 0.4593, 0.8417], ["O", 0.0331, 0.5179, 0.3351], ["O", 0.667, 0.9407, 0.0196], ["O", 0.73, 0.2965, 0.9382], ["Sc", 0.968, 0.987, 0.3248], ["La", 0.4091, 0.3296, 0.6691], ["La", 0.1852, 0.4432, 0.8462], ["O", 0.7994, 0.727, 0.1621], ["Sc", 0.8728, 0.0272, 0.5717], ["O", 0.2164, 0.8997, 0.7206], ["O", 0.823, 0.3934, 0.6506], ["O", 0.6714, 0.277, 0.227], ["La", 0.8674, 0.9188, 0.0749], ["O", 0.3147, 0.5766, 0.0559], ["La", 0.9714, 0.242, 0.0045], ["O", 0.5165, 0.0212, 0.3], ["La", 0.7056, 0.1047, 0.3129], ["O", 0.0438, 0.8728, 0.2237], ["O", 0.5247, 0.6929, 0.4233], ["O", 0.321, 0.1363, 0.1483], ["O", 0.147, 0.0792, 0.3475], ["La", 0.4429, 0.5805, 0.8831], ["La", 0.013, 0.2554, 0.326], ["La", 0.5858, 0.3859, 0.3798], ["La", 0.1608, 0.0091, 0.1347], ["O", 0.3763, 0.0262, 0.5012], ["La", 0.2147, 0.4455, 0.4698], ["O", 0.5145, 0.144, 0.9894], ["O", 0.7216, 0.9437, 0.5102], ["O", 0.0668, 0.6271, 0.1097], ["O", 0.9008, 0.7071, 0.3918], ["La", 0.1782, 0.9939, 0.5377], ["O", 0.6407, 0.2121, 0.4725], ["La", 0.0402, 0.9766, 0.8237], ["O", 0.4461, 0.7698, 0.9571]]}, "structure_after_r2scan": {"lattice_angstrom": [[11.428, 0.042, -0.016], [0.042, 11.882, 0.152], [-0.016, 0.152, 11.971]], "sites_fractional": [["O", 0.9743, 0.1023, 0.173], ["La", 0.9875, 0.6774, 0.94], ["Sc", 0.9262, 0.7698, 0.5549], ["O", 0.889, 0.1167, 0.4191], ["La", 0.5584, 0.0515, 0.5821], ["La", 0.399, 0.8932, 0.8127], ["O", 0.1864, 0.6458, 0.8494], ["O", 0.1948, 0.3274, 0.6943], ["O", 0.98, 0.3809, 0.8438], ["O", 0.9764, 0.3634, 0.1577], ["La", 0.9945, 0.2726, 0.6705], ["O", 0.3422, 0.531, 0.6171], ["La", 0.8894, 0.5203, 0.4938], ["O", 0.0628, 0.8587, 0.9849], ["La", 0.1014, 0.7146, 0.3244], ["La", 0.6666, 0.7154, 0.0229], ["La", 0.5505, 0.6162, 0.6001], ["O", 0.7691, 0.6899, 0.5915], ["La", 0.3379, 0.1749, 0.3355], ["O", 0.5837, 0.4225, 0.5882], ["La", 0.7223, 0.8059, 0.7443], ["La", 0.1778, 0.4573, 0.1621], ["O", 0.0349, 0.0816, 0.6461], ["O", 0.3028, 0.8442, 0.2002], ["O", 0.8966, 0.8826, 0.684], ["O", 0.0403, 0.642, 0.5842], ["O", 0.0234, 0.3552, 0.4978], ["O", 0.827, 0.7919, 0.9085], ["Sc", 0.6924, 0.2798, 0.6252], ["O", 0.3839, 0.3859, 0.8619], ["La", 0.2299, 0.6985, 0.6527], ["O", 0.8408, 0.5568, 0.9917], ["O", 0.5587, 0.7682, 0.1962], ["O", 0.5848, 0.9586, 0.7564], ["O", 0.7945, 0.1444, 0.671], ["O", 0.3195, 0.9684, 0.9756], ["O", 0.7383, 0.5209, 0.3516], ["O", 0.5602, 0.2075, 0.7145], ["La", 0.4864, 0.9647, 0.1044], ["La", 0.8758, 0.535, 0.1921], ["La", 0.3137, 0.1942, 0.9613], ["La", 0.4491, 0.5956, 0.2096], ["O", 0.1963, 0.3211, 0.3105], ["O", 0.1764, 0.3369, 0.0076], ["O", 0.3785, 0.3155, 0.4694], ["La", 0.4042, 0.8519, 0.372], ["O", 0.6397, 0.6154, 0.8078], ["La", 0.6812, 0.1064, 0.8762], ["La", 0.7182, 0.7668, 0.3365], ["O", 0.1217, 0.1164, 0.9428], ["O", 0.464, 0.3981, 0.2303], ["O", 0.5728, 0.5326, 0.0447], ["O", 0.9908, 0.9122, 0.4779], ["O", 0.2711, 0.5781, 0.3132], ["O", 0.8774, 0.0658, 0.9286], ["La", 0.247, 0.7574, 0.0343], ["La", 0.5833, 0.3277, 0.0807], ["O", 0.431, 0.7312, 0.7132], ["O", 0.8043, 0.9427, 0.2692], ["O", 0.2331, 0.8013, 0.4704], ["La", 0.779, 0.456, 0.8426], ["O", 0.0269, 0.5195, 0.3326], ["O", 0.6654, 0.9421, 0.0189], ["O", 0.7394, 0.2948, 0.9439], ["Sc", 0.9694, 0.9876, 0.3257], ["La", 0.4042, 0.3384, 0.664], ["La", 0.1763, 0.4422, 0.8448], ["O", 0.8064, 0.7256, 0.159], ["Sc", 0.8716, 0.0269, 0.5717], ["O", 0.2125, 0.8943, 0.7195], ["O", 0.8219, 0.3931, 0.6513], ["O", 0.6834, 0.2767, 0.2392], ["La", 0.8666, 0.9224, 0.079], ["O", 0.3215, 0.5755, 0.0597], ["La", 0.9682, 0.2406, 0.0056], ["O", 0.5095, 0.0223, 0.2948], ["La", 0.7012, 0.0989, 0.3257], ["O", 0.042, 0.8751, 0.2253], ["O", 0.5293, 0.7072, 0.4302], ["O", 0.3168, 0.1366, 0.1466], ["O", 0.1462, 0.0769, 0.3478], ["La", 0.4468, 0.5777, 0.8892], ["La", 0.0079, 0.2546, 0.3232], ["La", 0.5863, 0.3823, 0.3829], ["La", 0.1614, 0.009, 0.1307], ["O", 0.3754, 0.0209, 0.4986], ["La", 0.2137, 0.4452, 0.4591], ["O", 0.5215, 0.1546, 0.9996], ["O", 0.7136, 0.9582, 0.511], ["O", 0.0721, 0.6299, 0.1122], ["O", 0.9044, 0.7097, 0.3981], ["La", 0.1761, 0.9861, 0.5372], ["O", 0.639, 0.2136, 0.4793], ["La", 0.0382, 0.9802, 0.8244], ["O", 0.4492, 0.7643, 0.9586]]}, "run_times": ["r²SCAN and HSE06 on the channel's crystal in our DFT code (4 atoms): 11 s on 16 vCPUs (Intel Xeon).", "melt, quench and vibrations of the glass with PET-MAD, 6 runs (95 atoms): 1,626 to 1,825 s each on 4 vCPUs (AMD EPYC).", "r²SCAN relaxation of the glass in our DFT code, 6 runs (95 atoms): 167 to 710 s each on 16 vCPUs (AMD EPYC, Intel Xeon).", "levels of the glass in our DFT code, once with HSE06 and twice with dielectric-dependent PBE0, 6 runs (95 atoms): 281 to 521 s each on 16 vCPUs (AMD EPYC).", "melt and quench of the insulator on the channel with PET-MAD, 10 runs (277 atoms): 758 to 1,198 s each on 16 vCPUs (AMD EPYC, Intel Xeon).", "r²SCAN relaxation of the stack in our DFT code, 10 runs (367 atoms): 525 to 1,935 s each on 16 vCPUs (Intel Xeon)."]}